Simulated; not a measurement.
{"formula": "Na2Mn(CO3)(PO4)", "space_group": "P2_1/m", "property": "magnetocrystalline anisotropy and orbital moments", "method": {"name": "r²SCAN with spin–orbit coupling, in the projected form, by second variation", "program": "dft", "known_error": "Our tests hardly cover such a crystal, and so don't give its error. r²SCAN has no unique form for spins that can tilt. On 60 random magnets with small cells, in the DFT code but with older PAW data and coarser k-meshes, the spin–orbit part in its multicollinear form, which we trust less, differed from the projected form's by a median of 21%, and had the other sign for 6. In the projected form, second variation came within 10% of self-consistent runs for 56 of the 58 of those that had both."}, "notes": ["These values belong to the calculated collinear order, which may well not be the real one, and another order would have others.", "The anisotropy field is 2K/M, the magnetic hardness is √(K/μ₀M²), and the bound on the energy product is for a coercivity as large as that field.", "None of the insulators with first-row d³ or high-spin d⁵ ions that we set against measurement had a measured anisotropy over 0.3 meV per magnetic atom. Where the calculated one was larger, PBE and r²SCAN have differed by as much as a factor of two or three.", "The anisotropy is for 0 K, and includes the dipolar energy. We haven't tested the orbital moments against measurements.", "An element's sites are numbered as they come in the structure.", "The remaining notes are on the crystal's structure and ground state.", "In our tests on oxides, the gap in r²SCAN with a U missed measured ones by 0.5 eV on average, and was about as often too wide as too narrow.", "r²SCAN+U can choose the wrong magnetic order, or give one to a crystal that really has none."], "caution": "Some of these results are doubtful; see the notes after them.", "values": {"anisotropy_constant_MJ_per_m3": 0.36, "anisotropy_energy_meV_per_magnetic_atom": 0.34, "easy_axis": "[1 0 −0.30]", "hard_axis": "[0.91 0 1]", "direction_is_clear_of_the_known_error": null, "anisotropy_field_T": 2.9, "magnetic_hardness_parameter": 2.17, "bound_on_the_energy_product_kJ_per_m3": 19, "spin_magnetisation_T": 0.31, "orbital_moments_μB": {"spins along [1 0 −0.30]": {"Mn": -0.02}, "spins along b": {"Mn": -0.009}}}, "structure": {"cell": {"a": 5.185, "b": 6.462, "c": 8.968, "beta": 90.37}, "sites": [["Na", "4f", 0.2257, 0.0057, 0.2679], ["Mn", "2e", 0.2292, 0.25, 0.857], ["C", "2e", 0.2892, 0.25, 0.5793], ["P", "2e", 0.6999, 0.25, 0.072], ["O", "2e", 0.0753, 0.25, 0.66], ["O", "2e", 0.2774, 0.25, 0.441], ["O", "2e", 0.3985, 0.25, 0.0499], ["O", "2e", 0.4946, 0.25, 0.6592], ["O", "2e", 0.8283, 0.25, 0.9192], ["O", "4f", 0.2246, 0.5582, 0.8367]], "relaxed_in": "r²SCAN+U (U = 1.7 eV on Mn)", "starting_structure": "a calculated one from the Materials Project"}, "ground_state": {"method": "r²SCAN+U", "program": "dft", "energy_above_hull_meV_per_atom": 0, "magnetic_order": "ferromagnetic", "kind_of_order_is_decided_in_this_method": false}, "notes_on_the_results": {"notes": ["These values may be far off, even in sign, since it is an insulator whose Mn has 4 of one spin's d orbitals, and none of the other's, over 80% full.", "Spin–orbit coupling is added to the collinear state by second variation. In r²SCAN the spin moments within atomic spheres are Mn 3.37, O1 −0.05, O4 0.03, O5 0.04 μB. This calculation leaves out the U, so its moments and gap differ from the ground state's. Without spin–orbit coupling, and on a rough k-mesh, the gap is about 0.9 eV.", "The easiest direction comes out as [1 0 −0.30]. Spins along b cost 0.339 meV per magnetic atom more, and along [0.91 0 1], the hardest, 0.747. The barrier between the first two is K = 0.362 MJ/m³. In our tests on insulators semilocal functionals have missed by as much as this K, so which direction is easiest is in some doubt.", "In meV per magnetic atom, the energy along b less that along [1 0 −0.30] is made of +0.339 from spin–orbit coupling in second variation and +0.000 from the dipolar fields between the atoms (without a sample's shape). Half the change in each element's spin–orbit energy is Na +0.000, Mn +0.356, C +0.000, P +0.000, O −0.015. That splits what two elements cause together equally between them, and would add up to the first part if second order were exact.", "Orbital moments are means over a site's atoms, projected on orthogonalised (Löwdin) atomic orbitals, in second variation, and positive where parallel to the atom's spin.", "The dipolar part is summed over the spin density of the run without spin–orbit coupling. It leaves out each atom's field on itself, taking an atom to be all the points that lie nearest to it. With touching spheres as the atoms, it would be +0.015 meV per magnetic atom, in place of +0.000.", "In its projected form, r²SCAN sees the spin density only along the direction that is being tested, so a tilt of the spins away from that direction has no exchange field.", "The finest k-mesh has 480 points, with a smearing of 0.05 eV. The directions are compared by their free energies at that smearing. The PAW data and the cutoff, of 594 eV, are the defaults of the DFT code.", "The remaining notes are on the crystal's structure and ground state.", "The magnetic order is undecided, since the lowest states are too close to rank with confidence."]}, "run_times": {"this_property": ["r²SCAN single point, 2 runs (24 atoms, spin-polarised): 25 s (36 k-points) and 36 s (60 k-points) on 4 vCPUs (Intel Xeon).", "NumPy and SciPy, dipolar sum over the spin density: 24 s on 4 vCPUs (Intel Xeon).", "r²SCAN single point with force-theorem magnetic anisotropy, continued from the converged state (24 atoms, 60 k-points, 480-point k-mesh for the non-self-consistent bands, spin-polarised): 5.9 min on 4 vCPUs (Intel Xeon).", "Together these used 29 vCPU-minutes."]}}